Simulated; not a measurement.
{"title": "A matched pair for the selective deposition of HfO₂: Hf(NEtMe)₄, with hexyne as the inhibitor, on W(110) and on SiO₂", "precursor": "Hf(NEtMe)₄ [tetrakis(ethylmethylamido)hafnium]", "inhibitor": "hexyne [3-hexyne]", "co-reactant": "H₂O [water]", "series": ["Selective deposition: each precursor, after hexyne [3-hexyne], on two surfaces. The first is bare W(110), and the second is amorphous SiO₂ with 4.1 OH per nm²", "Selective deposition: Hf(NEtMe)₄ [tetrakis(ethylmethylamido)hafnium], after each inhibitor, on two surfaces. The first is bare W(110), and the second is amorphous SiO₂ with 4.1 OH per nm²"], "method": "Plane-wave PAW DFT, on periodic slabs. Learned potentials quenched any glass and proposed the poses and paths, and r²SCAN+rVV10 refined the lowest, so it gives the structures, bond lengths and charges. The other functionals' energies are single points on those structures, with hybrids only where the slab has a gap. A lower pose or path may exist, and only a few sorts of first reaction were searched. On a layer those were up to three sorts at what is left of the surface, and one attack on the inhibitor.", "known_errors": "Such calculations failed our test of whether they predict a measured selectivity. A kinetic rule, which we fixed beforehand, turned their energies into a call of growth on one surface, on the other, or with no selectivity. It was right for 22 of 50 published cases (44%), where always saying “no selectivity” is right for 25. Of the 25 selective cases it got 6 and had 3 backwards, and it called 9 of the other 25 selective. Where all the functionals agreed it was right for 19 of 38. On 24 further cases it got 11, as does that same guess. This tests the slabs, the energies and that rule together, and says nothing of any one energy's accuracy. The simpler comparisons of rates that are given here weren't tested themselves, and neither they nor the methods' agreement should be read as a forecast of whether or where a film grows. Each surface is one small, ideal patch, which is taken to stay as it is. A rate is that of the most reactive site that was found, however scarce, so a face with few such sites can seem as reactive as one with many. Steps, grain boundaries, dirt, later reactions, the precursor's decomposition in the gas and the growth of nuclei are left out, so a ratio of first steps' rates isn't a film's selectivity. This method's transition states missed our check against measurements: r²SCAN+rVV10 put 18 of 19, mostly of small molecules on silicon and metals, lower against the gas than experiments do, and was off by 0.38 eV on average (76% of their mean size, or 3.7 decades in a rate at 250 °C), and rev-vdW-DF2 by 0.30 eV (59%). A second check judged r²SCAN+rVV10's mean errors by pass marks that we fixed beforehand. Its measurements are mostly of small molecules, and its desorptions mostly of weakly bound ones, near 200 K. The 55 free-energy barriers to desorption from metals were 22% off, mostly too high, which passes, but is no better than guessing one value for all (rev-vdW-DF2 was 30% off, mostly too low, and misses). Without Au and Ag r²SCAN+rVV10's error is 32%, which would miss. The 31 on bare oxides and graphite were 18% off, which passes (rev-vdW-DF2 was 29% off, and misses). The 20 prefactors of desorption were 1.5 decades off, mostly too high, which only just passes, but is no better than guessing one value for all. The 16 free-energy barriers to a first reaction on metals were 26% off, mostly too low, which misses (rev-vdW-DF2 was 26% off, mostly too low, and misses). The 14 free-energy barriers to a layer's decomposition on metals were 51% off, mostly too high, which misses, and is no better than guessing one value for all (rev-vdW-DF2 was 50% off, and misses). The worst was four times too high, in a perfect layer that left its fragments no free site, and 3 more layers gave no value. The 10 chances that a precursor reacts at a collision were 4.2 decades off, too high in 8, which misses, and is no better than guessing one value for all (rev-vdW-DF2 was 4.0 decades off, too high in 8, and misses). About half of those references are our estimates from the dose that saturates a face, whereas the calculation is for its best site. The 12 chances that H₂ or CH₄ reacts at a collision with a metal were 1.6 decades off, too high in 12, which passes (rev-vdW-DF2 was 1.0 decades off, too high in 10, and passes). The 43 full layers' densities were 27% off, which misses. On metals the outcome was right for 42 of 43 molecules that react on heating, and 18 of 27 that leave whole, which misses. Another 5 of its slowest cases hadn't ended. No rate was checked for a precursor of Mo, Ru or Hf, on a native oxide, or for any precursor on a layer. The SiO₂ slab isn't in its lowest form. The values here count from the slab as it was prepared, unless they say otherwise.", "definitions": "Energies are electronic ones, in eV, with no zero-point term. A binding energy, a top and a reaction energy count from the surface and the molecule apart, and are negative where they lie lower. A reaction's top is its highest saddle, or what stands in for one, and its products may lie higher still. Its barrier is that top above the whole molecule's bound state, as it's given. No barrier was searched between that state and the gas or a path's start, so the desorption barrier is taken as the binding's size. A reaction's values are those of the site where its path was followed, and its product may lie lower at another. A table of the fastest reaction's rates takes each method's own fastest at each temperature. But on a layer each reaction's way in from the gas was followed too, and gives the top where it's the harder step. A layer's loss counts from the intact layer, with any co-reactant apart. It's that of one of the better-held molecules, so a weaker one may go sooner, and the last ones later. A method that has no value for it is given r²SCAN+rVV10's in the fates. Those and the uptakes are a freshly dosed layer's, before any co-reactant. A star marks what is bound to the surface, and ·H a molecule or ligand that has taken up a hydrogen.", "rates": {"about": "Rates are by transition-state theory, from each named method's energies on r²SCAN+rVV10's structures, with a value for each temperature. The spread is the range of the methods' logarithms. rev-vdW-DF2 and optB88-vdW are close kin, so their agreement shows little. Gases are ideal, with their translation, rigid rotation, symmetry number and spin. Calculated vibrations are r²SCAN+rVV10's harmonic ones, of the whole molecule and of the surface's light atoms that it engages. A small imaginary one counts as real, and any under 50 cm⁻¹ is raised to that. Estimated vibrations come from a rule of ours, which turns a gas's rigid motions into soft vibrations and is fitted to calculated ones, so their prefactors are only typical ones. On 919 calculated states, most of them outside that fit, it misses the free energy's thermal part by 12% on average (about 13-fold in a rate at 280 °C), and by far more with bulky ligands, so it's shifted to match a like calculated state where there is one. For a bulky precursor that is bonded or reacting on an insulator's layer, that shift instead comes from fits of ours to how tightly its structure is held, made on about 4,000 calculated states. With each face left out in turn, they miss those states' thermal part by 5% on average (about threefold in a rate at 250 °C). They're less sure in the most crowded states, and at a top that is no saddle. On a conductor's layer the same fits are used, and are less sure, since they were made on insulators. They're corrected there by half of their mean miss on the clean face, for that precursor or else for others. Every site is taken to cover 0.2 nm², to match the calculated one, to ignore its neighbours and to trap each molecule that strikes it while it's empty. Desorption follows from that by detailed balance. “At once” marks a constant over kT/h, about 10¹³ s⁻¹, where this theory fails and no spread is given. A reaction's rate is how fast an unreacted site is converted for good, if that were its only reaction. A product can fall back until its by-product leaves, or until a further step uses it up, which is assumed to take a second. Only the time that a site spends unreacted is counted, so a rate can exceed that step's. A reaction with no barrier, whose product lies below the bound molecule, is taken straight from the gas, with no wait as that molecule, so its rate is an upper limit. A layer's group that leaves as a molecule counts as lost only once it's in the gas. An H atom that splits off an arriving molecule on a metal is assumed not to return. The rate includes the wait for a molecule, so it can't exceed the collisions, and methods that all reach that limit may still differ on the barrier. Tunnelling, other conformers and a weakly bound molecule's free gliding are left out, so the spread isn't the whole error. These are single steps on an ideal face, and not rates of growth.", "celsius": [150, 250, 350], "pressures_Pa": {"precursor": 10, "inhibitor": 100, "co-reactant": 100}}, "surfaces": {"W(110)": {"is": "bare W(110)", "work_function_eV": {"r²SCAN+rVV10": 4.99}}, "SiO₂": {"is": "amorphous SiO₂ with 4.1 OH per nm²", "note": "This is one patch of 1.5 nm² of one glass, whose sites differ from each other and from other patches'. It has strained small rings, and hollows about 5 Å deep.", "slab's_band_edges_from_the_vacuum_eV": {"r²SCAN+rVV10": {"highest_filled": -8.15, "lowest_empty": -1.93}, "HSE06-D3(BJ)": {"highest_filled": -9.09, "lowest_empty": -1.75}}}}, "precursor_on_the_clean_surfaces": {"W(110)": {"cell": "1.13 nm², 64 atoms before the gas, 3×3 k-points and 510 eV", "doubts": ["Some of these results are doubtful; see the notes after them."], "whole_molecule": {"shortest_distances_Å": {"its Hf to the face's W": 3.0, "its N to the face's W": 2.31}, "its_most_stretched_bond": "Hf–N, by 7%", "bader_charge_of_the_bound_molecule_e": -0.41, "binding_energy_eV": {"r²SCAN+rVV10": -3.84, "rev-vdW-DF2": -3.23, "optB88-vdW": -3.2, "spread": "0.64 eV (17%)"}, "vibrations": "calculated", "desorption": {"log10_prefactor_per_second_at_250_C": 23.9, "log10_rate_constant_per_second": {"r²SCAN+rVV10": [-21.7, -12.9, -7.0], "rev-vdW-DF2": [-14.5, -7.1, -2.2], "optB88-vdW": [-14.1, -6.8, -1.9], "spread": [7.6, 6.1, 5.1]}}}, "fastest_reaction_by_r²SCAN+rVV10_at_250_C": {"equation": "Hf(NEtMe)₄ → C₁₂H₃₁HfN₄* + H*, by C–H scission", "doubts": ["Some of these results are doubtful; see the notes after them."], "sort": "scission of one of its C–H bonds", "lengths_at_its_top_Å": {"C–H, parting": 1.49}, "bader_charge_of_the_gas's_atoms_at_its_end_e": -1.27, "barrier_eV": {"r²SCAN+rVV10": 0.43, "rev-vdW-DF2": 0.41, "optB88-vdW": 0.48, "spread": "0.07 eV (16%)"}, "top_eV": {"r²SCAN+rVV10": -3.41, "rev-vdW-DF2": -2.83, "optB88-vdW": -2.72, "spread": "0.69 eV (20%)"}, "reaction_energy_eV": {"r²SCAN+rVV10": -4.76, "rev-vdW-DF2": -4.0, "optB88-vdW": -3.85, "spread": "0.91 eV (19%)"}, "vibrations": "calculated", "log10_prefactor_per_second_at_250_C": 12.9, "notes_on_the_results": {"doubts": ["On its path the molecule comes near its periodic image, so the values include that contact."]}}, "log10_rate_of_the_fastest_reaction_per_site_per_second": {"r²SCAN+rVV10": [4.1, 4.1, 4.0], "rev-vdW-DF2": [4.1, 4.1, 4.0], "optB88-vdW": [4.1, 4.1, 4.0], "spread": [0.0, 0.0, 0.0]}, "other_reactions": [{"equation": "Hf(NEtMe)₄ → Hf(NEtMe)₃* + NEtMe*", "doubts": ["Some of these results are doubtful; see the notes after them."], "r²SCAN+rVV10": {"reaction_energy_eV": -3.97}, "notes_on_the_results": {"doubts": ["At 250 °C its product mostly falls back.", "On its path the molecule comes near its periodic image, so the values include that contact.", "Its reaction energy is that of a lower form of the product, to which no way was calculated."]}}], "notes_on_the_results": {"doubts": ["The bound molecule comes within 2.4 Å of its periodic image, so its energy includes that contact."]}}, "SiO₂": {"cell": "1.45 nm², 101 atoms before the gas, 1×1 k-points and 540 eV", "whole_molecule": {"shortest_distances_Å": {"its N to the face's Si": 1.88, "its Hf to the face's O": 2.26, "its N to the face's H": 1.71}, "its_most_stretched_bond": "Hf–N, by 10%", "bader_charge_of_the_bound_molecule_e": 0.15, "binding_energy_eV": {"r²SCAN+rVV10": -1.71, "rev-vdW-DF2": -1.52, "optB88-vdW": -1.96, "HSE06-D3(BJ)": -1.72, "ωB97M-V": -1.78, "spread": "0.44 eV (26%)"}, "vibrations": "calculated", "desorption": {"log10_prefactor_per_second_at_250_C": 22.7, "log10_rate_constant_per_second": {"r²SCAN+rVV10": [4.2, 7.7, 10.1], "rev-vdW-DF2": [6.4, 9.5, 11.6], "optB88-vdW": [1.2, 5.3, 8.1], "HSE06-D3(BJ)": [4.0, 7.6, 10.0], "ωB97M-V": [3.2, 7.0, 9.5], "spread": [5.2, 4.2, 3.5]}}}, "fastest_reaction_by_r²SCAN+rVV10_at_250_C": {"equation": "O–H* + Hf(NEtMe)₄ → O–Hf(NEtMe)₃* + HNEtMe, with further changes of bonds", "doubts": ["Some of these results are doubtful; see the notes after them."], "sort": "exchange of its NEtMe with the face's O–H", "reaction_energy_with_the_by_product_in_the_gas_eV": {"r²SCAN+rVV10": -2.05, "rev-vdW-DF2": -2.0, "optB88-vdW": -2.23, "HSE06-D3(BJ)": -2.17, "ωB97M-V": -2.01, "spread": "0.23 eV (11%)"}, "desorption_barrier_of_the_by_product_eV": {"r²SCAN+rVV10": 1.4, "rev-vdW-DF2": 1.27, "optB88-vdW": 1.49, "HSE06-D3(BJ)": 1.35, "ωB97M-V": 1.51, "spread": "0.24 eV (17%)"}, "vibrations": "calculated", "notes_on_the_results": {"doubts": ["No barrier was found on the path to its product, so its rate is an upper limit.", "Bonds other than its own changed too, and the energies include that."]}}, "log10_rate_of_the_fastest_reaction_per_site_per_second": {"r²SCAN+rVV10": [4.1, 4.1, 4.0], "rev-vdW-DF2": [4.1, 4.1, 4.0], "optB88-vdW": [4.1, 4.1, 4.0], "HSE06-D3(BJ)": [4.1, 4.1, 4.0], "ωB97M-V": [4.1, 4.1, 4.0], "spread": [0.0, 0.0, 0.0]}}}, "inhibitor_on_the_clean_surfaces": {"W(110)": {"cell": "1.13 nm², 64 atoms before the gas, 3×3 k-points and 510 eV", "whole_molecule": {"shortest_distances_Å": {"its C to the face's W": 2.14}, "its_most_stretched_bond": "C–C, by 18%", "bader_charge_of_the_bound_molecule_e": -1.23, "binding_energy_eV": {"r²SCAN+rVV10": -5.03, "rev-vdW-DF2": -4.49, "optB88-vdW": -4.3, "spread": "0.73 eV (15%)"}, "vibrations": "calculated", "desorption": {"log10_prefactor_per_second_at_250_C": 19.1, "log10_rate_constant_per_second": {"r²SCAN+rVV10": [-40.7, -29.2, -21.5], "rev-vdW-DF2": [-34.2, -24.0, -17.1], "optB88-vdW": [-31.9, -22.2, -15.6], "spread": [8.8, 7.0, 5.9]}}}, "fastest_reaction_by_r²SCAN+rVV10_at_250_C": {"equation": "hexyne → C₆H₉* + H*, by C–H scission", "doubts": ["Some of these results are doubtful; see the notes after them."], "sort": "scission of one of its C–H bonds", "lengths_at_its_top_Å": {"C–H, parting": 1.64}, "bader_charge_of_the_gas's_atoms_at_its_end_e": -1.89, "barrier_eV": {"r²SCAN+rVV10": 0.53, "rev-vdW-DF2": 0.49, "optB88-vdW": 0.55, "spread": "0.06 eV (11%)"}, "top_eV": {"r²SCAN+rVV10": -4.5, "rev-vdW-DF2": -3.99, "optB88-vdW": -3.75, "spread": "0.75 eV (17%)"}, "reaction_energy_eV": {"r²SCAN+rVV10": -5.15, "rev-vdW-DF2": -4.57, "optB88-vdW": -4.35, "spread": "0.80 eV (16%)"}, "vibrations": "calculated", "log10_prefactor_per_second_at_250_C": 13.4, "notes_on_the_results": {"doubts": ["By r²SCAN+rVV10 at 250 °C its H could return within a second, so its rate holds only if that H is carried off.", "Its reaction energy is that of a lower form of the product, to which no way was calculated."]}}, "log10_rate_of_the_fastest_reaction_per_site_per_second": {"r²SCAN+rVV10": [5.5, 5.4, 5.4], "rev-vdW-DF2": [5.5, 5.4, 5.4], "optB88-vdW": [5.5, 5.4, 5.4], "spread": [0.0, 0.0, 0.0]}}}, "inhibitor_layers": {"W(110)": {"form": "a layer of C₆H₉ from hexyne, held by C–W bonds (hexyne → C₆H₉* + ½ H₂)", "molecules_in_the_cell": 5, "molecules_per_nm2": 3.4, "height_Å": 4.8, "bonds_to_the_face": {"C–W": {"for_each_molecule": 7.0, "mean_Å": 2.26}}, "share_of_the_face_hidden_from_above": 0.96, "widest_opening_from_above_Å": 1.0, "widest_opening_with_one_missing_Å": 3.5, "energy_of_adding_the_first_eV": {"r²SCAN+rVV10": -4.07, "rev-vdW-DF2": -3.72, "optB88-vdW": -3.58, "spread": "0.49 eV (12%)"}, "loss_by_H₂O": {"equation": "C₆H₉* + H₂O → hexyne + OH*", "doubts": ["Some of these results are doubtful; see the notes after them."], "top_eV": {"rev-vdW-DF2": -0.11, "optB88-vdW": -0.09}, "note": "In r²SCAN+rVV10 its top is crossed far faster than this, and the rate is set by the escape of what leaves.", "reaction_energy_with_the_by_product_adsorbed_eV": {"rev-vdW-DF2": -1.01, "optB88-vdW": -1.09}, "reaction_energy_with_the_by_product_in_the_gas_eV": {"r²SCAN+rVV10": 2.38, "rev-vdW-DF2": 2.11, "optB88-vdW": 1.95, "spread": "0.43 eV (18%)"}, "vibrations": "calculated", "log10_rate_per_molecule_per_second": {"rev-vdW-DF2": [-16.5, -11.5, -8.2], "optB88-vdW": [-15.2, -10.1, -7.0]}, "notes_on_the_results": {"doubts": ["The layer is crowded, in that its weakest molecule gains 1.1 eV less than a lone one in r²SCAN+rVV10. Any one molecule's loss can relieve that, so a fast loss may only thin the layer."]}}}, "SiO₂": {"form": "a layer of C₆H₁₁ from hexyne, held by C–O bonds, in place of some of the face's H (hexyne + H* → C₆H₁₁*)", "doubts": ["Some of these results are doubtful; see the notes after them."], "molecules_in_the_cell": 5, "molecules_per_nm2": 3.4, "height_Å": 4.4, "bonds_to_the_face": {"C–O": {"for_each_molecule": 1.0, "mean_Å": 1.39}}, "share_of_the_face_hidden_from_above": 0.94, "widest_opening_from_above_Å": 1.2, "widest_opening_with_one_missing_Å": 4.1, "face's_protons_left_in_the_cell": {"O–H": 1}, "energy_of_adding_the_first_eV": {"r²SCAN+rVV10": -1.68, "rev-vdW-DF2": -1.61, "optB88-vdW": -1.79, "HSE06-D3(BJ)": -1.78, "ωB97M-V": -1.64, "spread": "0.18 eV (11%)"}, "notes_on_the_results": {"doubts": ["By r²SCAN+rVV10 this form wouldn't be taken up in 100 s at 100 Pa and then stay for a second, between 100 and 300 °C, so the layer may not form.", "The layer with a hole lies 0.3 eV above the best packing of as many molecules, and one of its face's atoms is 1.6 Å from its place on the clean face. So the hole may be more reactive than a site that was never filled."]}}}, "precursor_on_a_full_layer": {"W(110)": {"cell": "1.48 nm², with 159 atoms in the slab and its layer, 2×2 k-points and a cutoff of 510 eV", "not_searched": ["No attack on the inhibitor was searched, since none of the usual sorts suits it and this precursor."], "whole_molecule": {"shortest_distances_Å": {"its H to an inhibitor's H": 2.15}, "height_of_its_Hf_above_the_undisturbed_layer's_highest_heavy_atom_Å": 3.6, "bader_charge_of_the_bound_molecule_e": 0.01, "binding_energy_eV": {"r²SCAN+rVV10": -0.85, "rev-vdW-DF2": -0.72, "optB88-vdW": -1.06, "spread": "0.34 eV (40%)"}, "vibrations": "estimated", "desorption": {"log10_rate_constant_per_second": {"r²SCAN+rVV10": [11.7, "at once", "at once"], "rev-vdW-DF2": ["at once", "at once", "at once"], "optB88-vdW": [9.1, 11.3, 12.7]}}}, "fastest_reaction_by_r²SCAN+rVV10_at_250_C": {"equation": "Hf(NEtMe)₄ → C₁₂H₃₁HfN₄* + H*, by C–H scission", "doubts": ["Some of these results are doubtful; see the notes after them."], "sort": "scission of one of its C–H bonds", "lengths_at_its_top_Å": {"C–H, parting": 1.59}, "barrier_eV": {"r²SCAN+rVV10": 2.08, "rev-vdW-DF2": 2.19, "optB88-vdW": 2.23, "spread": "0.15 eV (7%)"}, "reaction_energy_eV": {"r²SCAN+rVV10": 0.44, "rev-vdW-DF2": 0.74, "optB88-vdW": 0.39, "spread": "0.35 eV (80%)"}, "vibrations": "estimated", "log10_prefactor_per_second_at_250_C": 11.8, "notes_on_the_results": {"doubts": ["By r²SCAN+rVV10 at 250 °C its H could return within a second, so its rate holds only if that H is carried off."]}}, "log10_rate_of_the_fastest_reaction_per_site_per_second": {"r²SCAN+rVV10": [-18.1, -15.6, -13.8], "rev-vdW-DF2": [-20.8, -17.8, -15.7], "optB88-vdW": [-17.3, -14.9, -13.3], "spread": [3.5, 2.9, 2.4]}}, "SiO₂": "It wasn't calculated, since this layer isn't shown to stay at any of these temperatures, by any of the methods."}, "precursor_on_a_layer_with_one_molecule_missing": {"W(110)": {"cell": "1.48 nm², with 144 atoms in the slab and its layer, 2×2 k-points and a cutoff of 510 eV", "not_searched": ["No attack on the inhibitor was searched, since none of the usual sorts suits it and this precursor."], "whole_molecule": {"shortest_distances_Å": {"its H to the face's W": 2.97}, "height_of_its_Hf_above_the_undisturbed_layer's_highest_heavy_atom_Å": 3.0, "bader_charge_of_the_bound_molecule_e": -0.02, "binding_energy_eV": {"r²SCAN+rVV10": -1.0, "rev-vdW-DF2": -0.85, "optB88-vdW": -1.23, "spread": "0.38 eV (38%)"}, "vibrations": "estimated", "desorption": {"log10_prefactor_per_second_at_250_C": 20.4, "log10_rate_constant_per_second": {"r²SCAN+rVV10": [9.8, 11.9, "at once"], "rev-vdW-DF2": [11.7, "at once", "at once"], "optB88-vdW": [7.1, 9.7, 11.4], "spread": [4.6, null, null]}}}, "fastest_reaction_by_r²SCAN+rVV10_at_250_C": {"equation": "Hf(NEtMe)₄ → C₁₂H₃₁HfN₄* + H*, by C–H scission", "doubts": ["Some of these results are doubtful; see the notes after them."], "sort": "scission of one of its C–H bonds", "lengths_at_its_top_Å": {"C–H, parting": 1.52}, "barrier_eV": {"r²SCAN+rVV10": 0.72, "rev-vdW-DF2": 0.82, "optB88-vdW": 0.93, "spread": "0.21 eV (29%)"}, "reaction_energy_eV": {"r²SCAN+rVV10": -1.55, "rev-vdW-DF2": -1.23, "optB88-vdW": -1.52, "spread": "0.32 eV (21%)"}, "vibrations": "estimated", "log10_prefactor_per_second_at_250_C": 13.2, "notes_on_the_results": {"doubts": ["By r²SCAN+rVV10 at 250 °C its H could return within a second, so its rate holds only if that H is carried off."]}}, "log10_rate_of_the_fastest_reaction_per_site_per_second": {"r²SCAN+rVV10": [1.2, 0.3, -0.3], "rev-vdW-DF2": [-1.8, -2.1, -2.3], "optB88-vdW": [1.5, 0.5, -0.1], "spread": [3.3, 2.6, 2.2]}}, "SiO₂": "It wasn't calculated, since this layer isn't shown to stay at any of these temperatures, by any of the methods."}, "comparison": {"about": "These are calculated steps on ideal slabs, and no forecast of whether or where a film grows, even where the methods agree. A rule that we built on such steps called 22 of 50 published cases of selective deposition rightly (44%), where always saying “no selectivity” gets 25. What follows comes from the same states as the rates above. The precursor's uptake is how often an empty site gains it for at least a second. Where the bound molecule stays that long, every collision is assumed to count, less any that a calculated saddle before that state turns back. Otherwise it's the collisions times the chance of its likeliest reaction that leaves its central atom there. It has a range where a product can fall back or carry that atom off, or where the whole molecule, if it ignored its neighbours, would fill most sites but leaves within a second, as the further step that uses that state up takes a second or no time. Where r²SCAN+rVV10 has a by-product leave within that second, its calculated exit is the further step, and gives no range. By our own criterion the inhibitor stays where a lone molecule takes the layer's form within 100 s at 100 Pa, and then can't return to the gas within a second. A form that loses an H to a metal, or an acidic one to a bare metallic nitride's N or a metal's adsorbed O (whose hop to the metal is assumed), stays instead unless it's over 0.2 eV uphill in free energy, with that H adsorbed or gone as H₂ at 0.1 Pa, and always where we lack the H's energy. The layer is then taken to be complete, unless heat removes one of its molecules, or takes one over the top of a scission on a metal (other than a β hydrogen's), within a second, which may only thin it, and the precursor then has no rate. Nor has it where a form that wouldn't last crosses such a top, or loses one of two fragments other than H, sooner than it returns to the gas. Otherwise, where no form stays the surface is taken to be clean, though a few molecules may still break there, and where only another form does, whose layer wasn't calculated, the precursor has no rate. A layer is full by our own cut-off on what a further molecule gains, and a missing molecule's site is as it was before the inhibitor came. Further bonds, cross-links and reactions of a molecule's leftover ligands are left out, and only a few sorts of loss were searched. A form that has given off a by-product is assumed not to return, though on a hydroxylated oxide it might, by taking a neighbouring OH's proton.", "the_inhibitor's_fate": {"W(110)": {"note": "These leave out its decomposition, which has no calculated rate.", "r²SCAN+rVV10": ["stays unless it decomposes", "stays unless it decomposes", "stays unless it decomposes"], "rev-vdW-DF2": ["stays unless it decomposes", "stays unless it decomposes", "stays unless it decomposes"], "optB88-vdW": ["stays unless it decomposes", "stays unless it decomposes", "stays unless it decomposes"]}, "SiO₂": {"r²SCAN+rVV10": ["reacts too slowly to stay", "reacts too slowly to stay", "reacts too slowly to stay"], "rev-vdW-DF2": ["reacts too slowly to stay", "reacts too slowly to stay", "reacts too slowly to stay"], "optB88-vdW": ["reacts too slowly to stay", "reacts too slowly to stay", "reacts too slowly to stay"], "HSE06-D3(BJ)": ["reacts too slowly to stay", "reacts too slowly to stay", "reacts too slowly to stay"], "ωB97M-V": ["reacts too slowly to stay", "reacts too slowly to stay", "reacts too slowly to stay"]}}, "log10_of_the_precursor's_uptake_on_W(110)_over_that_on_SiO₂": {"without the inhibitor": {"r²SCAN+rVV10": [0.0, 0.0, 0.0], "rev-vdW-DF2": [0.0, 0.0, 0.0], "optB88-vdW": [0.0, 0.0, 0.0], "spread": [0.0, 0.0, 0.0]}}, "at_250_C": {"the inhibitor": "By r²SCAN+rVV10, on W(110) the inhibitor stays unless it decomposes, and on SiO₂ it reacts too slowly to stay. On W(110) no rate is given for the layer's loss by heat.", "without the inhibitor": "By r²SCAN+rVV10, on W(110) the precursor binds by 3.8 eV and stays, and is assumed to be taken up at every collision, which is an upper limit, as any barrier on its way in is left out. On SiO₂ the precursor is taken up by reacting (O–H* + Hf(NEtMe)₄ → O–Hf(NEtMe)₃* + HNEtMe, with further changes of bonds), at about 10^4 s⁻¹. On SiO₂ DFT didn't search for a barrier on the way to that path's start, so the rate may be too high. Its calculated uptake is within tenfold on the two by all 3 methods. It's over 1 s⁻¹ on both by all 3 methods."}}, "run_times": {"about": "Measured hours of all the calculations that this pair draws on, most of which other records share. A card is a GPU.", "programs": ["dft", "dft", "PET-MAD-S 1.6.0", "dft-python", "simple-dftd3 1.7"], "r²SCAN+rVV10": {"core_hours": 1283.18}, "rev-vdW-DF2": {"core_hours": 109.67}, "optB88-vdW": {"core_hours": 99.84}, "HSE06-D3(BJ)": {"core_hours": 1.21, "card_hours": 0.1}, "ωB97M-V": {"core_hours": 5.78, "card_hours": 0.19}, "searches, and other runs": {"core_hours": 360.97, "card_hours": 0.19}}}